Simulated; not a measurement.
{"formula": "Ca2P2O7·2H2O", "space_group": "P-1", "property": "band gap", "method": {"name": "HSE06, without phonons or spin–orbit coupling, but for the values that name the coupling", "program": "dft"}, "notes": ["Coordinates of k are in the reciprocal axes of the conventional cell."], "values": {"band_gap_eV": 7.05, "gap_type": "indirect", "valence_top_at": "zone-boundary point k = (0, 0.5, 0.5)", "conduction_bottom_at": "Γ", "least_direct_gap_eV": 7.15, "least_direct_gap_at": "Γ", "band_gap_with_spin_orbit_eV": 7.05}, "structure": {"cell": {"a": 6.679, "b": 7.322, "c": 8.213, "alpha": 85.09, "beta": 77.26, "gamma": 72.56}, "sites": [["Ca", "2i", 0.1905, 0.2523, 0.0057], ["Ca", "2i", 0.2384, 0.6404, 0.2565], ["H", "2i", 0.1646, 0.2729, 0.5224], ["H", "2i", 0.1919, 0.0893, 0.6356], ["H", "2i", 0.1735, 0.0533, 0.3544], ["H", "2i", 0.3995, 0.9863, 0.2432], ["P", "2i", 0.2406, 0.5078, 0.6864], ["P", "2i", 0.3334, 0.7879, 0.8534], ["O", "2i", 0.0222, 0.5118, 0.7992], ["O", "2i", 0.101, 0.1673, 0.5615], ["O", "2i", 0.1588, 0.7605, -0.0008], ["O", "2i", 0.2483, 0.9996, 0.2444], ["O", "2i", 0.248, 0.4783, 0.5061], ["O", "2i", 0.2762, 0.7165, 0.6919], ["O", "2i", 0.3221, 0.9975, 0.8152], ["O", "2i", 0.4108, 0.3627, 0.7637], ["O", "2i", 0.4427, 0.3306, 0.1296]], "relaxed_in": "r²SCAN", "starting_structure": "a measured one from the Crystallography Open Database"}, "ground_state": {"method": "r²SCAN", "program": "dft", "energy_above_hull_meV_per_atom": 6, "band_gap_eV": 5.88, "magnetic_order": "none"}, "notes_on_the_results": {"notes": ["Spin–orbit coupling doesn't change the gap in r²SCAN on this structure, and so is taken not to change HSE06's."], "on_the_method": {"known_error": "In our tests on 19 crystals other than halides to which it gave over 6 eV, HSE06 missed the measured gap, mostly an edge of absorption, by 0.65 eV on average, and was usually too narrow."}}, "run_times": {"this_property": ["HSE06 single point with band energies (34 atoms, 18 k-points, bands at 7 k-points): 31 s on 16 vCPUs (AMD EPYC).", "r²SCAN+SOC single point with band energies (34 atoms, 32 k-points, with a search for the band edges over many further k-points): 33 s on 16 vCPUs (AMD EPYC).", "Together these used 17 vCPU-minutes.", "Of these, the runs added for a study of the band edges with spin–orbit coupling (methods run: r²SCAN+SOC) used 8.8 vCPU-minutes.", "A calculation may also rest on runs that weren't added for it."]}}